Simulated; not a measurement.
{"formula": "La2NiSb2", "space_group": "P6_3/mmc", "property": "relaxed structure and formation energy", "method": {"name": "r²SCAN+rVV10", "program": "dft"}, "notes": ["A learned potential took the relaxation's first steps, and DFT finished it. No distortion of lower symmetry was looked for, except any that an order of spins or orbitals brings, so the crystal may be unstable against one.", "The values with spin–orbit coupling rest on a further run, with no atom moved. All the others leave it out.", "The hull is built from a list of measured and predicted phases of these elements, in the same method. Most of those were relaxed by a learned potential and then loosely by DFT, which in a few left the potential's cell as it was.", "In our tests the cohesive energies of 22 transition metals missed by 0.4 eV per atom on average, and a compound carries its elements' errors in proportion.", "The states at the Fermi level are averaged over about 0.1 eV.", "A label such as Sb1 counts that element's sites, in the structure's order.", "The formation energy is relative to double hcp La, ferromagnetic fcc Ni and rhombohedral Sb.", "Our list of phases has no other structure of this formula, so none was compared."], "values": {"formation_energy_eV_per_atom": -1.171, "energy_above_hull_meV_per_atom": 45, "cohesive_energy_eV_per_atom": 4.96, "band_gap_eV": 0.0, "states_at_fermi_level_per_eV_per_atom": 0.16, "unenhanced_sommerfeld_coefficient_mJ_per_K2_per_mol_of_atoms": 0.38, "density_g_per_cm3": 6.93, "volume_Å3_per_atom": 27.79, "magnetic_order": "none", "formation_energy_with_spin_orbit_eV_per_atom": -1.173, "band_gap_with_spin_orbit_eV": 0.0, "states_at_fermi_level_with_spin_orbit_per_eV_per_atom": 0.16, "dimensions_of_bonding": 3, "is_polar": false, "nearest_neighbours_Å": {"Ni–Sb": 2.58, "La–Sb": 3.23}, "neighbours": {"La": "6 Sb (3 at 3.23 and 3 at 3.31 Å) and 3 Ni at 3.31 Å", "Ni": "3 Sb at 2.58 Å and 6 La at 3.31 Å", "Sb1": "6 La at 3.23 Å [octahedron]", "Sb2": "3 Ni at 2.58 Å and 6 La at 3.31 Å"}, "lowest_mixture_of_other_formulas": [{"formula": "LaSb", "space_group": "Fm-3m", "share_of_atoms": 0.8, "formation_energy_eV_per_atom": -1.52, "structure_is_from": "the Materials Project"}, {"formula": "Ni", "share_of_atoms": 0.2}], "energy_above_that_mixture_meV_per_atom": 45}, "structure": {"cell": {"a": 4.477, "c": 16.012}, "sites": [["La", "4f", "1/3", "2/3", 0.6211], ["Ni", "2b", 0, 0, 0.25], ["Sb", "2a", 0, 0, 0], ["Sb", "2c", "1/3", "2/3", 0.25]], "relaxed_in": "r²SCAN+rVV10", "before_relaxation": {"source": "a calculated one from the Alexandria database", "space_group": "P6_3/mmc", "cell": {"a": 4.508, "c": 16.028}, "sites": [["La", "4f", "1/3", "2/3", 0.621], ["Ni", "2b", 0, 0, 0.25], ["Sb", "2a", 0, 0, 0], ["Sb", "2c", "1/3", "2/3", 0.25]]}}, "notes_on_the_results": {"notes": ["The relaxed crystal is itself among the listed phases, one from Alexandria.", "No lower state came from starting with parallel spins.", "It has no gap, as the valence and conduction bands overlap, by at least 0.37 eV.", "With spin–orbit coupling it has no gap, as the valence and conduction bands overlap by at least 0.43 eV. Without it there is none, as they overlap by at least 0.37 eV. The two overlaps come from different k-points, so a change in them needn't all be the coupling's."], "on_the_method": {"known_error": "On compounds with a large volume per atom in our tests, it missed measured formation enthalpies by 0.06 eV per atom and volumes by 1.7% on average. Its competing phases and elements may have used any of our builds. Put on one zero, their energies agreed within 0.13 meV per atom in nine of ten, but about one magnetic run in fifty ended in another state."}}, "run_times": {"relaxation_and_ground_state": ["The learned potential PET-OMat, first guess at the structure, which DFT may not use (10 atoms): 12 s on 4 vCPUs (AMD EPYC).", "r²SCAN+rVV10 single point, 5 runs (10 atoms): from 13 s (192 k-points, light settings) to 21 s (363 k-points) on 4 vCPUs (AMD EPYC), summing to 89 s.", "r²SCAN+rVV10 relaxation (10 atoms, 243 k-points, 5 steps): 12 s on 16 vCPUs (AMD EPYC).", "r²SCAN+rVV10 single point with band energies, 2 runs (10 atoms, 243 k-points): 13 s (bands at 90 k-points) and 17 s (bands at 248 k-points) on 16 vCPUs (AMD EPYC).", "r²SCAN+rVV10 single point with band energies, 2 runs (10 atoms, 243 k-points): 22 s (bands at 10 k-points) and 23 s (bands at 18 k-points) on 4 vCPUs (AMD EPYC).", "r²SCAN+rVV10 single point with density of states (10 atoms, 98 k-points, 784-point k-mesh for the density of states): 11 s on 16 vCPUs (AMD EPYC).", "r²SCAN+rVV10+SOC single point with density of states (10 atoms, 98 k-points, 784-point k-mesh for the density of states): 29 s on 16 vCPUs (AMD EPYC).", "r²SCAN+rVV10+SOC single point with band energies (10 atoms, 98 k-points, bands at 10 k-points): 16 s on 16 vCPUs (AMD EPYC).", "Together these used 36 vCPU-minutes."]}}